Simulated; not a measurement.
{"formula": "NiSi3P2", "space_group": "P1", "property": "orbital make-up of the electronic states", "method": {"name": "r²SCAN, with Löwdin's projections of the states", "program": "our DFT code", "known_error": "In our tests on 61 crystals, our DFT code and VASP agreed within 0.05 eV on a centre and 1 point on a share nine times in ten, but another choice of orbitals often changes a share by 10 to 60% of itself, and typically moves a centre by 0.1 eV, or by 0.3 for an early metal's d and 0.7 for a metal's p."}, "notes": ["Our DFT code projects the states on free atoms' orbitals, made orthogonal by Löwdin's method, and our own script averages over energy, so counts and shares are approximate.", "A shell's centre is the mean energy of the middle 80% of its filled states, over all its element's atoms, and its marks are the means around their 10% and 90% points. Its count includes its share of the bonds, so a formally empty shell has one too.", "Energies are from the Fermi level, and states are counted down to −12 eV, or −17 for Si 3p and P 3p. A shell may have gaps between its marks, so its centre is a mean and needn't be a level. Weight in a distant band can pull a mark far out, and the centre too.", "Densities of states are of both spins, and are converged to about 5%, except beside narrow peaks and in dips. Those at the Fermi level are averaged over about 0.1 eV, so beside a steep edge they take in its tail.", "The rest of the states lies in shells that aren't named, such as most elements' outer s, or in no orbital, as between the atoms. Most metals' empty p shells aren't projected on, so their neighbours' counts and shares take in part of that weight."], "structure": {"cell": {"a": 4.709, "b": 5.372, "c": 7.864, "alpha": 92.11, "beta": 92.93, "gamma": 108.51}, "sites": [["Ni", "1a", 0, 0, 0], ["Ni", "1a", 0.1491, 0.2833, 0.4415], ["Si", "1a", 0.1958, 0.7326, 0.8462], ["Si", "1a", 0.3063, 0.0297, 0.2472], ["Si", "1a", 0.4903, 0.2982, 0.669], ["Si", "1a", 0.7238, 0.6192, 0.1101], ["Si", "1a", 0.8249, 0.2358, 0.1997], ["Si", "1a", 0.8297, 0.8963, 0.5126], ["P", "1a", 0.3292, 0.3876, 0.9261], ["P", "1a", 0.4324, 0.6653, 0.3302], ["P", "1a", 0.6549, 0.9761, 0.7687], ["P", "1a", 0.9509, 0.5442, 0.5979]], "relaxed_in": "r²SCAN", "starting_structure": "a calculated one from the Alexandria database"}, "values": {"filled_shells": {"Ni 3d": {"electrons_per_atom": 8.8, "centre_eV": -3.11, "lower_mark_eV": -4.6, "upper_mark_eV": -2.0}, "Si 3p": {"electrons_per_atom": 2.6, "centre_eV": -4.44, "lower_mark_eV": null, "upper_mark_eV": -1.2}, "P 3p": {"electrons_per_atom": 3.6, "centre_eV": -4.41, "lower_mark_eV": -8.7, "upper_mark_eV": -1.5}}, "states_at_the_fermi_level_per_eV_per_atom": 0.033, "mean_states_per_eV_per_atom_in_ranges_from_the_fermi_level": {"−1.5 to 0 eV": 0.29, "−0.3 to 0 eV": 0.065, "0 to 0.3 eV": 0.024, "0 to 1.5 eV": 0.23}, "shares_at_the_fermi_level_percent": {"Si 3p": 34, "P 3p": 25, "Ni 3d": 18, "the rest": 23}, "states_at_the_fermi_level_per_eV_per_atom_of_its_element": {"Ni 3d": 0.035, "Si 3p": 0.022, "P 3p": 0.025}}, "ground_state": {"method": "r²SCAN", "program": "our DFT code", "energy_above_hull_meV_per_atom": 53, "magnetic_order": "none"}, "notes_on_the_results": {"notes": ["Part of Si 3p lies far down, among the s bands, which pull its lower mark down to −10.9 eV, so that isn't given as a value.", "Within 1.5 eV of the Fermi level the density of states, per eV and atom and averaged over about 0.1 eV, is highest (0.50) at −1.30 eV. Within 1.5 eV of the Fermi level it is lowest (0.022) at +0.10 eV."]}, "run_times": {"this_property": ["Our DFT code, r²SCAN single point with density of states (12 atoms, 280 k-points, 1,755-point k-mesh for the density of states): 88 s on 16 vCPUs (AMD EPYC)."]}}